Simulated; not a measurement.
{"series": "the dangling bonds of one stack, in a stack of Si₂N₂O on Si(001)", "what_changes": "its site", "about": "These values are gathered from the members' own records, and the series may have further members that aren't given here. A pair of members is compared in the methods that have both. The methods disagree on it if two put it in opposite orders, each by more than any stated margin, and it's otherwise too close to tell if one is within that margin. Signs are counted likewise. A percentage is null where the mean size is within the margin. Agreement between methods doesn't show that they're right.", "quantities": [{"quantity": "the level 0/−1, in eV over the valence edge of Si", "methods_and_checks": ["Plane-wave PAW DFT, with waves that fade out about a cutoff of 510 eV and end at 561, the one k-point (¼, ¼, ¼) and 0.01 eV of Gaussian smearing. The meta-GGA r²SCAN and the screened hybrid HSE06 each relaxed all the atoms, at a fixed lattice. Each cell is a periodic stack of 200 to 350 atoms or so, and a charge's images are corrected for in a model of layered dielectrics. Each charge has the lowest form that a search found near that site with the charge kept at the defect. Where a level lies outside the stack's gap, one of its charges is only metastable, and may lie several eV over a form that gives its carrier to the bands. A layer's band edges are calculated apart, in the same functional on a k-mesh, and lined up by the potential at its inner atoms. They are the bulk material's, and lack a thin layer's confinement, though a monolayer's are those of the lone sheet. A crystal's have r²SCAN's shift from spin–orbit coupling, which nothing else has, and a glass's lie in the tails of its bands. Against 10 measured levels of dangling bonds at Si and SiC under SiO₂, HSE06 was 0.58 eV off on average (28% of the gap). That failed our check, as it did no better between like cases than predicting no change. On Si its +1/0 levels were on average 0.31 eV too low (28%), and its 0/−1 levels 0.13 eV too high (12%). On SiC those of a C adatom over a second-layer C, which may not be the measured centre, were 2.01 eV too high (62%). Against 46 measured levels of main-group defects in bulk crystals, placed in the middle of such stacks' channels, HSE06 gave a value for 43, and was 0.13 eV off on average (7% of the gap). That missed our marks, but beat predicting no change between like cases. Against 24 measured levels of transition metals placed likewise, HSE06 was 0.18 eV off on average (13% of the gap). That passed our check. Against 9 measured levels in insulators, which are less surely assigned, HSE06 gave a value for 7, and was 0.54 eV off on average (8% of the insulator's calculated gap), mostly too low. That missed our marks, but beat predicting no change between like cases. Against 36 measured valence offsets at insulators, HSE06 was 0.73 eV off on average (36% of their size), mostly too low. That missed our marks, but beat predicting no change between like cases. HSE06's isotropic hyperfine couplings were a median of 22% from 9 measured ones. That missed our marks, but beat predicting no change between like cases."], "members": [{"member": "a dangling bond on N, backed by two Si, 4.6 Å into the amorphous Si₂N₂O from interface 1, Si(001) under Si₂N₂O (at H170)", "HSE06": -0.29, "HISS": -0.06, "TASK": -0.69}, {"member": "a dangling bond on N, backed by two Si, 4.7 Å into the amorphous Si₂N₂O from interface 2, Si(001) under Si₂N₂O (at H168)", "HSE06": -0.33, "HISS": -0.08, "TASK": -0.74}, {"member": "a dangling bond on Si, backed by three Si (a centre of the Pb family), 0.9 Å into the Si from interface 1, Si(001) under Si₂N₂O (at H119)", "HSE06": 1.1, "HISS": 1.4, "TASK": 0.98, "r²SCAN": 0.86}, {"member": "a dangling bond on Si, backed by three Si, 1.0 Å into the Si from interface 2, Si(001) under Si₂N₂O (at H120)", "HSE06": 0.93, "HISS": 1.26, "TASK": 0.8, "r²SCAN": 0.67}, {"member": "a dangling bond on Si, backed by two N and one O, 3.4 Å into the amorphous Si₂N₂O from interface 2, Si(001) under Si₂N₂O (at H176)", "note": "In HSE06 these two charges are never the lowest together."}, {"member": "a dangling bond on Si, backed by two N and one O, 3.5 Å into the amorphous Si₂N₂O from interface 1, Si(001) under Si₂N₂O (at H178)", "HSE06": 1.35, "HISS": 1.69, "TASK": 1.37, "r²SCAN": 1.11}]}, {"quantity": "the formation energy of charge 0, in eV, from the site with its H, with atoms exchanged with their elements", "methods_and_checks": ["Plane-wave PAW DFT, with waves that fade out about a cutoff of 510 eV and end at 561, the one k-point (¼, ¼, ¼) and 0.01 eV of Gaussian smearing. The meta-GGA r²SCAN and the screened hybrid HSE06 each relaxed all the atoms, at a fixed lattice. Each cell is a periodic stack of 200 to 350 atoms or so, and a charge's images are corrected for in a model of layered dielectrics. Each charge has the lowest form that a search found near that site with the charge kept at the defect. Where a level lies outside the stack's gap, one of its charges is only metastable, and may lie several eV over a form that gives its carrier to the bands. A layer's band edges are calculated apart, in the same functional on a k-mesh, and lined up by the potential at its inner atoms. They are the bulk material's, and lack a thin layer's confinement, though a monolayer's are those of the lone sheet. A crystal's have r²SCAN's shift from spin–orbit coupling, which nothing else has, and a glass's lie in the tails of its bands. Against 10 measured levels of dangling bonds at Si and SiC under SiO₂, HSE06 was 0.58 eV off on average (28% of the gap). That failed our check, as it did no better between like cases than predicting no change. On Si its +1/0 levels were on average 0.31 eV too low (28%), and its 0/−1 levels 0.13 eV too high (12%). On SiC those of a C adatom over a second-layer C, which may not be the measured centre, were 2.01 eV too high (62%). Against 46 measured levels of main-group defects in bulk crystals, placed in the middle of such stacks' channels, HSE06 gave a value for 43, and was 0.13 eV off on average (7% of the gap). That missed our marks, but beat predicting no change between like cases. Against 24 measured levels of transition metals placed likewise, HSE06 was 0.18 eV off on average (13% of the gap). That passed our check. Against 9 measured levels in insulators, which are less surely assigned, HSE06 gave a value for 7, and was 0.54 eV off on average (8% of the insulator's calculated gap), mostly too low. That missed our marks, but beat predicting no change between like cases. Against 36 measured valence offsets at insulators, HSE06 was 0.73 eV off on average (36% of their size), mostly too low. That missed our marks, but beat predicting no change between like cases. HSE06's isotropic hyperfine couplings were a median of 22% from 9 measured ones. That missed our marks, but beat predicting no change between like cases."], "members": [{"member": "a dangling bond on N, backed by two Si, 4.6 Å into the amorphous Si₂N₂O from interface 1, Si(001) under Si₂N₂O (at H170)", "HSE06": 2.38, "HISS": 2.43}, {"member": "a dangling bond on N, backed by two Si, 4.7 Å into the amorphous Si₂N₂O from interface 2, Si(001) under Si₂N₂O (at H168)", "HSE06": 2.86, "HISS": 2.93}, {"member": "a dangling bond on Si, backed by three Si (a centre of the Pb family), 0.9 Å into the Si from interface 1, Si(001) under Si₂N₂O (at H119)", "HSE06": 0.97, "HISS": 1.05, "r²SCAN": 0.91}, {"member": "a dangling bond on Si, backed by three Si, 1.0 Å into the Si from interface 2, Si(001) under Si₂N₂O (at H120)", "HSE06": 1.02, "HISS": 1.1, "r²SCAN": 0.98}, {"member": "a dangling bond on Si, backed by two N and one O, 3.4 Å into the amorphous Si₂N₂O from interface 2, Si(001) under Si₂N₂O (at H176)", "HSE06": 1.43, "HISS": 1.54, "r²SCAN": 1.35}, {"member": "a dangling bond on Si, backed by two N and one O, 3.5 Å into the amorphous Si₂N₂O from interface 1, Si(001) under Si₂N₂O (at H178)", "HSE06": 1.81, "HISS": 1.9, "r²SCAN": 1.75}], "agreement": {"margin": 0.05, "all methods": {"on_each_member's_sign": {"agree": 6, "disagree": 0}, "on_each_pair's_order": {"agree": 14, "disagree": 0, "too_close_to_tell": 1}}, "HISS against HSE06": {"on_each_member's_sign": {"agree": 6, "disagree": 0}, "on_each_pair's_order": {"agree": 14, "disagree": 0, "too_close_to_tell": 1}, "mean_difference": 0.08, "mean_absolute_difference_as_percent_of_the_mean_size": 4.6, "mean_absolute_difference_in_changes_between_members_as_percent_of_their_mean_size": 2.6}, "r²SCAN against HSE06": {"on_each_member's_sign": {"agree": 4, "disagree": 0}, "on_each_pair's_order": {"agree": 5, "disagree": 0, "too_close_to_tell": 1}, "mean_difference": -0.06, "mean_absolute_difference_as_percent_of_the_mean_size": 4.6, "mean_absolute_difference_in_changes_between_members_as_percent_of_their_mean_size": 4.1}}}, {"quantity": "the formation energy of charge −1, in eV, from the site with its H, with atoms exchanged with their elements and the Fermi level at the valence edge of Si", "methods_and_checks": ["Plane-wave PAW DFT, with waves that fade out about a cutoff of 510 eV and end at 561, the one k-point (¼, ¼, ¼) and 0.01 eV of Gaussian smearing. The meta-GGA r²SCAN and the screened hybrid HSE06 each relaxed all the atoms, at a fixed lattice. Each cell is a periodic stack of 200 to 350 atoms or so, and a charge's images are corrected for in a model of layered dielectrics. Each charge has the lowest form that a search found near that site with the charge kept at the defect. Where a level lies outside the stack's gap, one of its charges is only metastable, and may lie several eV over a form that gives its carrier to the bands. A layer's band edges are calculated apart, in the same functional on a k-mesh, and lined up by the potential at its inner atoms. They are the bulk material's, and lack a thin layer's confinement, though a monolayer's are those of the lone sheet. A crystal's have r²SCAN's shift from spin–orbit coupling, which nothing else has, and a glass's lie in the tails of its bands. Against 10 measured levels of dangling bonds at Si and SiC under SiO₂, HSE06 was 0.58 eV off on average (28% of the gap). That failed our check, as it did no better between like cases than predicting no change. On Si its +1/0 levels were on average 0.31 eV too low (28%), and its 0/−1 levels 0.13 eV too high (12%). On SiC those of a C adatom over a second-layer C, which may not be the measured centre, were 2.01 eV too high (62%). Against 46 measured levels of main-group defects in bulk crystals, placed in the middle of such stacks' channels, HSE06 gave a value for 43, and was 0.13 eV off on average (7% of the gap). That missed our marks, but beat predicting no change between like cases. Against 24 measured levels of transition metals placed likewise, HSE06 was 0.18 eV off on average (13% of the gap). That passed our check. Against 9 measured levels in insulators, which are less surely assigned, HSE06 gave a value for 7, and was 0.54 eV off on average (8% of the insulator's calculated gap), mostly too low. That missed our marks, but beat predicting no change between like cases. Against 36 measured valence offsets at insulators, HSE06 was 0.73 eV off on average (36% of their size), mostly too low. That missed our marks, but beat predicting no change between like cases. HSE06's isotropic hyperfine couplings were a median of 22% from 9 measured ones. That missed our marks, but beat predicting no change between like cases."], "members": [{"member": "a dangling bond on N, backed by two Si, 4.6 Å into the amorphous Si₂N₂O from interface 1, Si(001) under Si₂N₂O (at H170)", "HSE06": 2.09, "HISS": 2.38, "r²SCAN": 1.71}, {"member": "a dangling bond on N, backed by two Si, 4.7 Å into the amorphous Si₂N₂O from interface 2, Si(001) under Si₂N₂O (at H168)", "HSE06": 2.53, "HISS": 2.85, "r²SCAN": 2.16}, {"member": "a dangling bond on Si, backed by three Si (a centre of the Pb family), 0.9 Å into the Si from interface 1, Si(001) under Si₂N₂O (at H119)", "HSE06": 2.07, "HISS": 2.45, "r²SCAN": 1.77}, {"member": "a dangling bond on Si, backed by three Si, 1.0 Å into the Si from interface 2, Si(001) under Si₂N₂O (at H120)", "HSE06": 1.95, "HISS": 2.36, "r²SCAN": 1.65}, {"member": "a dangling bond on Si, backed by two N and one O, 3.4 Å into the amorphous Si₂N₂O from interface 2, Si(001) under Si₂N₂O (at H176)", "HSE06": 2.89, "HISS": 3.4, "r²SCAN": 2.54}, {"member": "a dangling bond on Si, backed by two N and one O, 3.5 Å into the amorphous Si₂N₂O from interface 1, Si(001) under Si₂N₂O (at H178)", "HSE06": 3.17, "HISS": 3.58, "r²SCAN": 2.87}], "agreement": {"margin": 0.05, "all methods": {"on_each_member's_sign": {"agree": 6, "disagree": 0}, "on_each_pair's_order": {"agree": 13, "disagree": 0, "too_close_to_tell": 2}}, "HISS against HSE06": {"on_each_member's_sign": {"agree": 6, "disagree": 0}, "on_each_pair's_order": {"agree": 13, "disagree": 0, "too_close_to_tell": 2}, "mean_difference": 0.387, "mean_absolute_difference_as_percent_of_the_mean_size": 15.8, "mean_absolute_difference_in_changes_between_members_as_percent_of_their_mean_size": 15.6}, "r²SCAN against HSE06": {"on_each_member's_sign": {"agree": 6, "disagree": 0}, "on_each_pair's_order": {"agree": 14, "disagree": 0, "too_close_to_tell": 1}, "mean_difference": -0.333, "mean_absolute_difference_as_percent_of_the_mean_size": 13.6, "mean_absolute_difference_in_changes_between_members_as_percent_of_their_mean_size": 7.3}}}, {"quantity": "the level +1/0, in eV over the valence edge of Si", "methods_and_checks": ["Plane-wave PAW DFT, with waves that fade out about a cutoff of 510 eV and end at 561, the one k-point (¼, ¼, ¼) and 0.01 eV of Gaussian smearing. The meta-GGA r²SCAN and the screened hybrid HSE06 each relaxed all the atoms, at a fixed lattice. Each cell is a periodic stack of 200 to 350 atoms or so, and a charge's images are corrected for in a model of layered dielectrics. Each charge has the lowest form that a search found near that site with the charge kept at the defect. Where a level lies outside the stack's gap, one of its charges is only metastable, and may lie several eV over a form that gives its carrier to the bands. A layer's band edges are calculated apart, in the same functional on a k-mesh, and lined up by the potential at its inner atoms. They are the bulk material's, and lack a thin layer's confinement, though a monolayer's are those of the lone sheet. A crystal's have r²SCAN's shift from spin–orbit coupling, which nothing else has, and a glass's lie in the tails of its bands. Against 10 measured levels of dangling bonds at Si and SiC under SiO₂, HSE06 was 0.58 eV off on average (28% of the gap). That failed our check, as it did no better between like cases than predicting no change. On Si its +1/0 levels were on average 0.31 eV too low (28%), and its 0/−1 levels 0.13 eV too high (12%). On SiC those of a C adatom over a second-layer C, which may not be the measured centre, were 2.01 eV too high (62%). Against 46 measured levels of main-group defects in bulk crystals, placed in the middle of such stacks' channels, HSE06 gave a value for 43, and was 0.13 eV off on average (7% of the gap). That missed our marks, but beat predicting no change between like cases. Against 24 measured levels of transition metals placed likewise, HSE06 was 0.18 eV off on average (13% of the gap). That passed our check. Against 9 measured levels in insulators, which are less surely assigned, HSE06 gave a value for 7, and was 0.54 eV off on average (8% of the insulator's calculated gap), mostly too low. That missed our marks, but beat predicting no change between like cases. Against 36 measured valence offsets at insulators, HSE06 was 0.73 eV off on average (36% of their size), mostly too low. That missed our marks, but beat predicting no change between like cases. HSE06's isotropic hyperfine couplings were a median of 22% from 9 measured ones. That missed our marks, but beat predicting no change between like cases."], "members": [{"member": "a dangling bond on Si, backed by three Si (a centre of the Pb family), 0.9 Å into the Si from interface 1, Si(001) under Si₂N₂O (at H119)", "HSE06": 0.13, "HISS": 0.19, "TASK": -0.1, "r²SCAN": -0.09}, {"member": "a dangling bond on Si, backed by three Si, 1.0 Å into the Si from interface 2, Si(001) under Si₂N₂O (at H120)", "HSE06": -0.02, "HISS": 0.08, "TASK": -0.29, "r²SCAN": -0.28}, {"member": "a dangling bond on Si, backed by two N and one O, 3.4 Å into the amorphous Si₂N₂O from interface 2, Si(001) under Si₂N₂O (at H176)", "note": "In HSE06 these two charges are never the lowest together.", "HSE06": 1.79, "HISS": 1.99, "TASK": 1.58, "r²SCAN": 1.35}, {"member": "a dangling bond on Si, backed by two N and one O, 3.5 Å into the amorphous Si₂N₂O from interface 1, Si(001) under Si₂N₂O (at H178)", "HSE06": -0.45, "HISS": -0.35, "TASK": -0.82, "r²SCAN": -0.82}], "agreement": {"margin": 0.05, "HISS against HSE06": {"on_each_member's_sign": {"agree": 3, "disagree": 0, "too_close_to_tell": 1}, "on_each_pair's_order": {"agree": 6, "disagree": 0}, "mean_difference": 0.115, "mean_absolute_difference_as_percent_of_the_mean_size": 19.2, "mean_absolute_difference_in_changes_between_members_as_percent_of_their_mean_size": 6.1}, "TASK against HSE06": {"on_each_member's_sign": {"agree": 2, "disagree": 1, "too_close_to_tell": 1}, "on_each_pair's_order": {"agree": 6, "disagree": 0}, "mean_difference": -0.27, "mean_absolute_difference_as_percent_of_the_mean_size": 45.2, "mean_absolute_difference_in_changes_between_members_as_percent_of_their_mean_size": 7.6}, "r²SCAN against HSE06": {"on_each_member's_sign": {"agree": 2, "disagree": 1, "too_close_to_tell": 1}, "on_each_pair's_order": {"agree": 6, "disagree": 0}, "mean_difference": -0.322, "mean_absolute_difference_as_percent_of_the_mean_size": 54.0, "mean_absolute_difference_in_changes_between_members_as_percent_of_their_mean_size": 11.2}}}, {"quantity": "the formation energy of charge +1, in eV, from the site with its H, with atoms exchanged with their elements and the Fermi level at the valence edge of Si", "methods_and_checks": ["Plane-wave PAW DFT, with waves that fade out about a cutoff of 510 eV and end at 561, the one k-point (¼, ¼, ¼) and 0.01 eV of Gaussian smearing. The meta-GGA r²SCAN and the screened hybrid HSE06 each relaxed all the atoms, at a fixed lattice. Each cell is a periodic stack of 200 to 350 atoms or so, and a charge's images are corrected for in a model of layered dielectrics. Each charge has the lowest form that a search found near that site with the charge kept at the defect. Where a level lies outside the stack's gap, one of its charges is only metastable, and may lie several eV over a form that gives its carrier to the bands. A layer's band edges are calculated apart, in the same functional on a k-mesh, and lined up by the potential at its inner atoms. They are the bulk material's, and lack a thin layer's confinement, though a monolayer's are those of the lone sheet. A crystal's have r²SCAN's shift from spin–orbit coupling, which nothing else has, and a glass's lie in the tails of its bands. Against 10 measured levels of dangling bonds at Si and SiC under SiO₂, HSE06 was 0.58 eV off on average (28% of the gap). That failed our check, as it did no better between like cases than predicting no change. On Si its +1/0 levels were on average 0.31 eV too low (28%), and its 0/−1 levels 0.13 eV too high (12%). On SiC those of a C adatom over a second-layer C, which may not be the measured centre, were 2.01 eV too high (62%). Against 46 measured levels of main-group defects in bulk crystals, placed in the middle of such stacks' channels, HSE06 gave a value for 43, and was 0.13 eV off on average (7% of the gap). That missed our marks, but beat predicting no change between like cases. Against 24 measured levels of transition metals placed likewise, HSE06 was 0.18 eV off on average (13% of the gap). That passed our check. Against 9 measured levels in insulators, which are less surely assigned, HSE06 gave a value for 7, and was 0.54 eV off on average (8% of the insulator's calculated gap), mostly too low. That missed our marks, but beat predicting no change between like cases. Against 36 measured valence offsets at insulators, HSE06 was 0.73 eV off on average (36% of their size), mostly too low. That missed our marks, but beat predicting no change between like cases. HSE06's isotropic hyperfine couplings were a median of 22% from 9 measured ones. That missed our marks, but beat predicting no change between like cases."], "members": [{"member": "a dangling bond on Si, backed by three Si (a centre of the Pb family), 0.9 Å into the Si from interface 1, Si(001) under Si₂N₂O (at H119)", "HSE06": 0.84, "HISS": 0.86, "r²SCAN": 1.0}, {"member": "a dangling bond on Si, backed by three Si, 1.0 Å into the Si from interface 2, Si(001) under Si₂N₂O (at H120)", "HSE06": 1.05, "HISS": 1.02, "r²SCAN": 1.25}, {"member": "a dangling bond on Si, backed by two N and one O, 3.4 Å into the amorphous Si₂N₂O from interface 2, Si(001) under Si₂N₂O (at H176)", "HSE06": -0.36, "HISS": -0.45, "r²SCAN": 0.0}, {"member": "a dangling bond on Si, backed by two N and one O, 3.5 Å into the amorphous Si₂N₂O from interface 1, Si(001) under Si₂N₂O (at H178)", "HSE06": 2.26, "HISS": 2.25, "r²SCAN": 2.57}], "agreement": {"margin": 0.05, "all methods": {"on_each_member's_sign": {"agree": 3, "disagree": 0, "too_close_to_tell": 1}, "on_each_pair's_order": {"agree": 6, "disagree": 0}}, "HISS against HSE06": {"on_each_member's_sign": {"agree": 4, "disagree": 0}, "on_each_pair's_order": {"agree": 6, "disagree": 0}, "mean_difference": -0.0275, "mean_absolute_difference_as_percent_of_the_mean_size": 3.3, "mean_absolute_difference_in_changes_between_members_as_percent_of_their_mean_size": 4.3}, "r²SCAN against HSE06": {"on_each_member's_sign": {"agree": 3, "disagree": 0, "too_close_to_tell": 1}, "on_each_pair's_order": {"agree": 6, "disagree": 0}, "mean_difference": 0.258, "mean_absolute_difference_as_percent_of_the_mean_size": 22.8, "mean_absolute_difference_in_changes_between_members_as_percent_of_their_mean_size": 8.8}}}]}